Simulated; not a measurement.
{"formula": "Mg4Se3S", "space_group": "Pmn2_1", "property": "point defect", "of": {"defect": "Se on S's site"}, "method": {"name": "HSE06 supercell at one k-point, with the atoms held where r²SCAN+rVV10 left them after a search in PBEsol, and corrected for its size", "program": "VASP 6.6.1, with our DFT code for the band gap and the permittivities, and pydefect 0.10.1 for the correction", "known_error": "This sort of defect wasn't checked systematically, but donors' levels deeper than 0.1 eV were 0.3 eV from measured ones on average, and anion vacancies' 0.5 eV."}, "notes": ["Charges from +2 to −2 were calculated, in a supercell of 48 atoms whose images lie 9.8 Å apart. There, at one mean-value k-point, away from Γ, VASP relaxed 14 defect structures with PBEsol, and then, with r²SCAN+rVV10, the best at each charge that the defect held. A relaxation stops, often at its first step in the second functional, once it is predicted to gain under 4 meV more in the first or 8 meV in the second, and that gain is counted. One that runs out of steps may have up to 50 meV left. The size correction (after Kumagai and Oba) uses a static permittivity of 6.4 to 7.0 by axis.", "An electron that might trap itself beside it wasn't sought.", "The remaining notes are on the crystal's structure and ground state.", "The gap in r²SCAN+rVV10 is typically 20 to 30% too narrow, by our tests."], "caution": "Some of these results are doubtful; see the notes after them.", "structure": {"cell": {"a": 8.323, "b": 7.207, "c": 6.699}, "sites": [["Mg", "2a", 0, 0.1541, 0], ["Mg", "2a", 0, 0.8302, 0.4823], ["Mg", "4b", 0.2429, 0.6712, 0.0006], ["Se", "2a", 0, 0.163, 0.6161], ["Se", "4b", 0.2492, 0.3322, 0.1167], ["S", "2a", 0, 0.8316, 0.1162]], "relaxed_in": "r²SCAN+rVV10", "starting_structure": "a calculated one from the Alexandria database"}, "values": {"stable_charges": null, "transition_levels": null}, "ground_state": {"method": "r²SCAN+rVV10", "program": "our DFT code", "energy_above_hull_meV_per_atom": 29, "magnetic_order": "none"}, "notes_on_the_results": {"notes": ["VASP then ran HSE06 on two of the defect's structures and on the perfect cell, with the atoms held. Those are the states that were stable in r²SCAN or might become so, and the hybrid hasn't tested any other charge. The valence-band top is the perfect cell's highest level, moved by r²SCAN's step from its k-point to the true top, and the gap of 3.9 eV is HSE06's by our DFT code.", "Its levels in HSE06 aren't settled, since the study in r²SCAN, with self-interaction taken out, traps a hole on it, and the hybrid binds it less than that study does, and by under 0.6 eV if at all, on a structure from that study.", "Counting from the valence-band top, the study from r²SCAN+rVV10's energies, in the same gap, has (+1/0) at 0.34 eV. That study's energy at a charge of +1 isn't plain r²SCAN's, whose self-interaction tends to spread a carrier. The trapped hole's energy is taken from its orbital, as calculated in the same structure without that carrier. Not all of that study's levels are settled.", "These further numbers aren't settled. By HSE06's own states, at +1 and 0, (+1/0) lies 0.21 eV inside the valence band, and the charge is 0 throughout the gap.", "The remaining notes are on the crystal's structure and ground state.", "Learned potentials relaxed some other structures of this formula and put them higher, and DFT didn't calculate them, so one may still be lower."]}, "run_times": {"this_property": ["Our DFT code, r²SCAN single point, 2 runs (16 atoms): 16 s (24 k-points) and 39 s (96 k-points) on 4 vCPUs (AMD EPYC).", "Our DFT code, r²SCAN single point with band energies (16 atoms, 24 k-points, bands at 72 k-points): 21 s on 16 vCPUs (AMD EPYC).", "Our DFT code, r²SCAN single point with band energies, 3 runs (16 atoms): from 16 s (24 k-points, bands at 5 k-points) to 25 s (54 k-points, bands at 4 k-points) on 4 vCPUs (AMD EPYC), summing to 60 s.", "Our DFT code, HSE06 single point (16 atoms, 3×3×3 k-mesh): 69 s on 16 vCPUs (AMD EPYC).", "Our DFT code, r²SCAN DFPT Γ-point phonons, permittivity and Born charges with their ground state (16 atoms, 24 k-points, further k-points of its own for the field's response): 83 s on 16 vCPUs (AMD EPYC).", "pydefect, finite-size charge corrections, 21 runs: 2 to 3 s each on 4 vCPUs, summing to 54 s.", "Its runs, timed or not, include those on the perfect crystal, and the semilocal search for the defect's structures."]}}